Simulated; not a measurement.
{"formula": "Au6Ga2Sb", "space_group": "C2/m", "property": "Mössbauer parameters", "of": {"nucleus": "121Sb"}, "method": {"name": "r²SCAN", "program": "dft", "known_error": "In our tests its isomer shifts missed 16 measured ones by 0.5 mm/s on average, and its quadrupole couplings missed 83 measured ones of various elements, three of them Sb's, by 10% in the median."}, "notes": ["The parameters are for atoms at rest. Velocities are for the γ ray of 37.13 keV. The coupling is eQVzz, for the ground level's tabulated quadrupole moment Q of −543 mb (Stone, IAEA, INDC(NDS)-0833, 2021).", "The isomer shift is against InSb, from the density at the nucleus by a straight line that is fitted to the measured shifts of 16 sites. In our tests that line put InSb itself at +0.47 mm/s, and not at zero. How well it ranks similar crystals hasn't been tested.", "Spin–orbit coupling is left out, which can move the gradients at and beside Au and Sb. In our tests it moved some heavy elements' by next to nothing, and Bi's in Bi₂Se₃ by over half."], "values": {"sites": {"Sb": {"isomer_shift_mm_per_s": -2.14, "quadrupole_coupling_mm_per_s": 7.48, "Vzz_1e21_V_per_m2": -17.1, "asymmetry": 0.05, "Vzz_axis": "towards a neighbouring Au"}}}, "structure": {"cell": {"a": 11.262, "b": 3.499, "c": 9.581, "beta": 112.48}, "sites": [["Au", "4i", 0.0701, 0, 0.6575], ["Au", "4i", 0.2057, 0, 0.2892], ["Au", "4i", 0.3453, 0, 0.0944], ["Ga", "4i", 0.381, 0, 0.5642], ["Sb", "2a", 0, 0, 0]], "relaxed_in": "r²SCAN", "starting_structure": "a calculated one from the Alexandria database"}, "ground_state": {"method": "r²SCAN", "program": "dft", "energy_above_hull_meV_per_atom": 78, "magnetic_order": "none"}, "notes_on_the_results": {"notes": ["By Löwdin's projections, Sb's valence shell holds 1.85 s and 3.48 p electrons, of which the p orbital along the axis of Vzz holds 1.28 electrons, and the two across it 1.10 each on average. These counts move charge from anions to cations, so they compare only between sites with like neighbours, and to about 0.03 electron. In our tests an imbalance of under 0.2 electron followed the gradient poorly. In a few test crystals an s electron was worth about −19 mm/s of shift, and a p electron +1."]}, "run_times": {"this_property": ["r²SCAN single point with electric field gradients, 2 runs (9 atoms): 16 s (1,200 k-points) and 37 s (2,304 k-points) on 16 vCPUs (AMD EPYC).", "r²SCAN single point (9 atoms, 540 k-points): 14 s on 16 vCPUs (AMD EPYC).", "Together these used 18 vCPU-minutes."]}}